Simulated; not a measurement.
{"fragment": "Al(CH3CH(CH2)CH3)Br2", "formula": "AlC4H9Br2", "abbreviations": {"CH3CH(CH2)CH3": "isobutyl, C4H9"}, "face": "Al₃Ta(110)", "about": "Part of a network of reactions for the thermal atomic layer deposition of Al3Ta on itself. The slab was cut from the crystal at rev-vdW-DF2's lattice (a = 3.846, c = 8.550 Å), and is 8.1 Å thick, with its lowest 57% of atoms held and Al outermost. In rev-vdW-DF2 it had the lowest surface energy of 23 endings of 9 low-index faces that aren't polar, each in its smallest cell, at chemical potentials midway between those of the film's equilibria with its two neighbouring solids. In rev-vdW-DF2's tests of this slab with Cl, CO and an adatom, a finer k-mesh than the energies' moved an energy of adsorption by up to 0.01 eV (0.7%), a wider cell (where the site was the same) by 0.01 eV (0.6%), and more held layers by 0.04 eV (2.3%), where the percentages are of those energies' mean size.", "method": "Plane-wave PAW DFT. rev-vdW-DF2 made the structures and vibrations, from starts that learned potentials proposed, and r²SCAN+rVV10, optB88-vdW and RPBE are single points on those structures. optB88-vdW is close kin to rev-vdW-DF2, so their agreement shows little, and RPBE has no dispersion, so it binds large fragments too weakly. A star marks what is adsorbed. Each fragment is alone in its cell on a clean face, where a film that grows is crowded and rough. Energies are electronic, with no zero-point energy unless they say so. The slab is Al66Ta18, with its lowest 48 atoms held, in a cell of 1.40 nm² by 27.5 Å, with a dipole correction. Its k-mesh is 2×2 shifted for structures and 3×3 for energies, which are extrapolated from a Gaussian smearing of 0.2 eV. Each energy had a search for lower electronic states. rev-vdW-DF2's also tested for a magnet, and the other methods have spin only where it found one. Free molecules and solids were relaxed in rev-vdW-DF2 too, in cells and meshes of their own, and each method has one cutoff for them and the slab. Atoms count as bonded within 1.22 times the sum of their covalent radii plus 0.1 Å, and hollows of different stacking aren't told apart. Wavenumbers are with the slab held still, so by the reduced mass the stretch of a bond to one of its atoms is too low, by up to about half where that atom is much the lighter.", "search": "The learned potential PET-MAD relaxed 112 starts, which were made by docking it at random sites. It then tried 96 changes to the lowest. Another learned potential relaxed 144 more starts. DFT relaxed 5 of the proposed structures.", "known_errors": ["Against 9 binding energies of H, O and small molecules on Ru, Rh and Ir, derived from measurements, the mean absolute error was 0.33 eV (29% of the mean size) in rev-vdW-DF2, 0.49 (43%) in r²SCAN+rVV10, 0.33 (29%) in optB88-vdW and 0.29 (25%) in RPBE. In rev-vdW-DF2, all of them were too strong. RPBE's error is mostly that of NH₃ and two alkanes, which it binds too weakly or not at all. In rev-vdW-DF2, 7 differences between them of over 0.2 eV (0.61 on average) were 25% off, and 100% had the right sign. So rev-vdW-DF2 missed our pass mark (0.2 eV and 25%, with differences under 50% off and 85% right in sign). Trends between faces are barely tested. No measured case had a halogen, a precursor or a large ligand, or was on Mo or a compound.", "In all 26 whole reactions that were checked against tabulated enthalpies (of metal halides, carbonyls and RuO₄), all four methods put the way from the gaseous precursor to the film too far uphill, by a mean 1.6 to 1.9 eV a molecule (47% to 57% of the mean size). Their spread doesn't show this error, and how it's shared among the steps is unknown.", "A random 75 early fragments were searched again, about three times as hard and from another seed. In rev-vdW-DF2 that found a state over 0.1 eV lower (3% of a mean formation energy) in 6 of them, by at most 0.8 eV. The larger ones among them had had about 50 to 65 starts on PET-MAD, where later ones have 112."], "first_starts_that_became_something_else_on_PET-MAD": {"Al(CH3CH(CH2)CH3)Br* + Br*": 2}, "adsorption_energy_eV": {"reaction": "Al(CH3CH(CH2)CH3)Br2(g) → Al(CH3CH(CH2)CH3)Br2*", "rev-vdW-DF2": -2.23, "r²SCAN+rVV10": -2.34, "optB88-vdW": -2.25, "RPBE": -0.98, "range": "1.36 eV, 70% of their mean size (0.11 eV without RPBE)", "signs": "agree"}, "formation_energy_eV": {"reaction": "Al(solid) + 2 HBr(g) + 4 CH4(g) → Al(CH3CH(CH2)CH3)Br2* + 4.5 H2(g)", "rev-vdW-DF2": -1.83, "r²SCAN+rVV10": -1.7, "optB88-vdW": -2.1, "RPBE": 0.07, "range": "2.17 eV, 152% of their mean size (0.40 eV without RPBE)", "signs": "differ, but only by RPBE's"}, "desorption": {"about": "Whole, by detailed balance with an ideal gas, assuming that every collision sticks with no barrier, on 15 sites a nm². It may react sooner. The adsorbate's atoms vibrate harmonically on a rigid slab, with imaginary modes and those under 50 cm⁻¹ raised to that, which understates the entropy of what is loosely bound.", "°C": [200, 300, 400], "rev-vdW-DF2_zero_point_change_on_adsorbing_eV": -0.01, "free_energy_of_adsorption_at_10_Pa_eV": {"rev-vdW-DF2": [-0.8, -0.51, -0.23], "r²SCAN+rVV10": [-0.9, -0.61, -0.33], "optB88-vdW": [-0.82, -0.53, -0.25], "RPBE": [0.45, 0.74, 1.03]}, "log10_rate_constant_per_s": {"rev-vdW-DF2": [-4.8, -0.8, 1.9], "r²SCAN+rVV10": [-5.9, -1.7, 1.2], "optB88-vdW": [-5.0, -1.0, 1.8], "RPBE": [8.5, 10.2, 11.3], "range": [14.4, 11.9, 10.1], "range_without_RPBE": [1.1, 0.9, 0.7]}}, "in_rev-vdW-DF2": {"bonded": "Al to 4 Al and 1 Ta; Br to 1 Al (×2)", "bonds_to_the_slab_Å": {"Al1–Ta(s)": [2.81], "Al1–Al(s)": [3.01, 3.03, 3.06, 3.06], "Br2–Al(s)": [2.53], "Br3–Al(s)": [2.51]}, "own_bonds_Å": {"Al1–Br2": 2.57, "Al1–Br3": 2.6, "Al1–C4": 2.0, "C4–C7": 1.53, "C7–C9": 1.53, "C7–C13": 1.53}, "bader_charge_e": -0.92, "bader_charges_e": {"Al1": 1.46, "Br2": -0.81, "Br3": -0.81, "C4": -0.66, "C7": 0.07, "C9": 0.02, "C13": 0.01}, "work_function_eV": {"clean": 4.01, "with_it": 4.28}, "d_band_centre_of_the_bonded_atoms_when_clean_eV": 0.47, "largest_move_of_a_slab_atom_Å": 0.12, "wavenumbers_cm-1": "26 40 42 63 76 82 89 118 121 127 149 177 235 238 246 273 338 377 417 602 629 806 888 931 937 998 1051 1141 1156 1177 1286 1300 1345 1363 1379 1420 1434 1442 1447 2804 2865 2916 2916 2920 2975 2980 2983 2989", "poses_and_their_eV_above_it_on_the_structures_mesh": [["Al to 4 Al and 1 Ta; Br to 1 Al (×2)", 0.0], ["Al to 4 Al and 1 Ta; Br to 1 Al (×2)", 0.05], ["Al to 4 Al and 1 Ta; Br to 1 Al (×2)", 0.13]], "structure_Å": "Al1 0.00 0.00 1.62; Br2 1.30 -1.98 2.62; Br3 1.61 1.80 2.59; C4 -1.41 0.38 2.98; H5 -0.93 0.26 3.97; H6 -1.60 1.47 2.88; C7 -2.75 -0.36 2.95; H8 -3.09 -0.42 1.89; C9 -3.84 0.39 3.71; H10 -3.57 0.49 4.78; H11 -3.98 1.41 3.31; H12 -4.82 -0.12 3.65; C13 -2.62 -1.79 3.48; H14 -3.57 -2.34 3.41; H15 -2.31 -1.78 4.54; H16 -1.86 -2.37 2.93; Ta(s) 0.08 -0.03 -1.19; Al(s) 1.49 -2.21 0.11; Al(s) -1.30 2.14 -0.06; Al(s) -1.30 -2.19 -0.07; Al(s) 1.50 2.15 0.11"}, "run_times": ["a search for a fragment's poses with the learned potential PET-MAD (100 atoms): 796 s on 16 vCPUs (AMD EPYC).", "relaxations with a learned potential, and not DFT (100 atoms): 31 s on one shared H100.", "rev-vdW-DF2 relaxation of a slab, 6 runs (84 to 100 atoms): 35 to 515 s each on 16 vCPUs (AMD EPYC, Intel Xeon).", "rev-vdW-DF2 single point on a slab, with a search for lower electronic states, 3 runs (84 to 100 atoms): 17 to 248 s each on 16 vCPUs (AMD EPYC).", "r²SCAN+rVV10 single point on a slab, with a search for lower electronic states, 2 runs (84 to 100 atoms): 101 to 139 s each on 16 vCPUs (AMD EPYC).", "optB88-vdW single point on a slab, with a search for lower electronic states, 2 runs (84 to 100 atoms): 38 to 185 s each on 16 vCPUs (AMD EPYC, Intel Xeon).", "RPBE single point on a slab, with a search for lower electronic states, 2 runs (84 to 100 atoms): 43 to 104 s each on 16 vCPUs (AMD EPYC, Intel Xeon).", "rev-vdW-DF2 force constants of an adsorbate by finite differences in the DFT code, 3 runs (100 atoms): 492 to 1,446 s each on 16 vCPUs (AMD EPYC, Intel Xeon)."]}